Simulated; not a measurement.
{"material": "amorphous ZrO₂", "defect": "Os in place of Zr", "method": "These results are calculated by density functional theory, in the hybrid HSE06 unless a key names another functional. The film is modelled by 6 periodic cells, with no surface, which were chosen from 12 for a low energy and a wide gap. First the learned potential PET-MAD-S 1.6 quenched them from the melt at about 70 K/ps, with springs to keep hot anions from pairing. r²SCAN then aged each by keeping whichever of over 100 local disturbances lowered it, and r²SCAN+rVV10 relaxed it to zero stress. Plain r²SCAN then relaxed its atoms once more. Each site is a random Zr atom of a cell. The film only relaxes about the defect, and isn't melted or annealed with it, so an impurity that was there during growth may be bonded otherwise. Our plane-wave PAW DFT code relaxed each charge at fixed volume and spin, first in r²SCAN (500 eV) from distorted starts and from the neighbouring charges' structures, and then in HSE06 (450 eV) from the best of those, at Γ. Spin–orbit coupling and zero-point motion are left out. Charged cells have Kumagai and Oba's correction, and vertical levels that of Gake et al., both in our own code, with the film's dielectric constants from perturbation theory in r²SCAN, at Γ in one to three of its cells.", "known_error": "In our tests, mostly on vacancies, H and main-group guests in oxides and nitrides, a site's thermodynamic level in HSE06 moved by 0.05 eV in VASP at the same structures (root mean square), by 0.2 in a cell four times as large, and by 0.2 with 60% more starts, which moved a mean of six sites by 0.1. Most hardly moved, and a few by 1 eV or more. Those starts moved HSE06's vertical levels by 0.4 eV, and formation energies in both HSE06 and r²SCAN by 0.2, apart from two sites in Si₃N₄. Where we compared them, HSE06's gaps of such cells lay from about 1.5 eV under measured ones (SiO₂ and AlN) to about 1 over (Nb₂O₅), so whether a level near an edge is in a real film's gap isn't settled.", "check_against_measurements": "In HSE06, eleven vertical levels in amorphous oxides were 0.9 eV from measured absorption, photoemission and detrapping energies (root mean square), which misses our bar of 0.6, though an absorption also has the attraction that these leave out. The error in a change was 1.2 eV, against 2.1 for predicting none. HSE06's thermodynamic levels in two silicate glasses failed against redox potentials in melts: under 80% of pairs were in order, and changes were worse than predicting none. A melt compensates each charge and these cells don't, and the errors follow the defect's charge, by about 1 eV for each unit.", "definitions": "A level is the Fermi level at which two relaxed charges are equal in energy, whatever barrier lies between them. A vertical level keeps the atoms of its first charge, and has no attraction between electron and hole. Each method's edges are its own highest filled and lowest empty levels of the same cell with nothing added. They can be tail states, and they and the film's own traps can lie on the miscoordinated atoms that a fast quench leaves. U is the level at which a charge gains an electron less that at which it loses one. It is given only at sites where every carrier is on or beside the defect, and the spin on the Os changes in both steps with no bond between anions made or broken, so its mean needn't be the difference of the mean levels. A carrier counts as spread if under about half of it lies in a sphere of 15 atoms' volume. So small a cell can't hold a shallow, hydrogen-like state. A state with no unpaired electron is spin-restricted. Each method has its own state of each charge, which is the lowest that it found, except that one with a spread carrier has to be 0.7 eV lower to count, and one with a carrier trapped elsewhere 0.5 eV. Charges that weren't tried can be lower, as the film itself can trap further carriers. A bond is any contact within 0.45 Å of the covalent radii's sum that no third atom bridges at over 80°. Formation energies have the Fermi level at the method's own valence edge, and exchange atoms with hcp Os and ω-Zr. They leave out what the glass itself gained, where undoing the defect shows a gain. If the Os held all the change, its formal valence would be the charge plus 4. An atom's spin or share is that in its Voronoi cell.", "charges_tried": ["+2", "+1", "0", "−1", "−2"], "site": "6 of 6", "place_angstrom": [8.93, 6.11, 10.81], "bonds_of_the_Zr_that_was_there_in_r2scan": "O at 2.03, O at 2.11, O at 2.11, O at 2.11, O at 2.13, O at 2.17, O at 2.72 Å", "the_host_cells_atoms_by_number_of_bonds_in_r2scan": {"O": {"2": 3, "3": 46, "4": 23}, "Zr": {"5": 1, "6": 15, "7": 19, "8": 1}}, "structure_before_relaxing_made_from_the_r2scan_host": {"lattice_angstrom": [[10.994, 0.081, 0.074], [0.081, 10.905, 0.126], [0.074, 0.126, 11.398]], "positions_angstrom": {"O1": [4.86, 6.27, 2.72], "O2": [1.33, 9.78, 9.16], "O3": [1.56, 4.63, 2.19], "O4": [8.63, 9.08, 5.44], "O5": [1.15, 8.59, 0.86], "O6": [3.17, 3.55, 7.18], "O7": [1.29, 1.63, 1.76], "O8": [3.25, 0.79, 4.55], "O9": [8.78, 1.88, 11.35], "O10": [1.94, 6.89, 8.3], "O11": [4.23, 0.2, 7.14], "O12": [4.74, 4.0, 4.58], "O13": [1.36, 8.25, 5.72], "O14": [10.68, 7.02, 3.38], "O15": [9.12, 9.49, 0.29], "O16": [6.85, 5.17, 5.95], "O17": [9.93, 2.84, 2.06], "O18": [4.96, 5.86, 8.53], "O19": [7.55, 9.6, 9.31], "O20": [2.74, 5.62, 5.71], "O21": [7.05, 10.8, 6.62], "O22": [7.15, 7.21, 10.56], "O23": [6.08, 8.7, 4.34], "O24": [2.41, 1.27, 8.63], "O25": [8.53, 10.79, 3.04], "O26": [8.61, 3.41, 7.22], "O27": [5.68, 0.13, 3.44], "O28": [7.58, 5.42, 1.07], "O29": [0.25, 1.06, 4.26], "O30": [7.29, 3.99, 10.38], "O31": [9.87, 10.48, 9.27], "O32": [3.7, 9.11, 5.3], "O33": [3.99, 8.4, 8.26], "O34": [10.1, 6.32, 1.08], "O35": [4.88, 6.81, 5.82], "O36": [9.74, 4.17, 11.08], "O37": [2.22, 6.03, 0.09], "O38": [5.79, 3.35, 7.77], "O39": [5.4, 1.76, 5.48], "O40": [8.26, 4.4, 3.23], "O41": [3.13, 10.69, 11.05], "O42": [10.56, 3.95, 4.82], "O43": [4.65, 7.76, 10.76], "O44": [3.84, 3.52, 2.21], "O45": [0.65, 4.57, 8.17], "O46": [1.56, 3.14, 10.99], "O47": [7.77, 1.54, 8.84], "O48": [0.28, 0.12, 0.01], "O49": [0.97, 2.34, 6.91], "O50": [8.19, 2.13, 5.07], "O51": [9.76, 0.25, 6.69], "O52": [10.43, 7.45, 10.1], "O53": [6.68, 10.76, 0.66], "O54": [9.17, 5.47, 8.89], "O55": [4.88, 5.27, 11.4], "O56": [10.93, 6.08, 6.26], "O57": [7.51, 7.74, 2.2], "O58": [3.2, 4.48, 9.71], "O59": [2.13, 3.36, 4.54], "O60": [9.99, 8.19, 7.39], "O61": [2.49, 6.91, 3.2], "O62": [8.65, 6.5, 4.8], "O63": [4.62, 2.54, 10.69], "O64": [10.85, 9.64, 4.29], "O65": [10.77, 2.22, 9.39], "O66": [2.59, 9.57, 2.97], "O67": [6.43, 2.47, 2.07], "O68": [5.2, 10.3, 9.78], "O69": [3.85, 0.82, 1.68], "O70": [1.78, 10.8, 6.7], "O71": [5.13, 8.7, 1.71], "O72": [6.96, 8.06, 7.41], "Zr73": [1.81, 3.17, 8.94], "Zr74": [4.86, 4.76, 6.45], "Zr75": [8.81, 6.31, 2.68], "Zr76": [0.59, 2.77, 3.28], "Zr77": [10.78, 2.15, 0.3], "Zr78": [8.27, 11.0, 10.63], "Zr79": [2.06, 10.68, 1.35], "Zr80": [8.59, 9.63, 7.56], "Zr81": [4.85, 0.69, 11.36], "Zr82": [5.99, 8.37, 9.26], "Zr83": [1.09, 4.3, 6.12], "Zr84": [8.92, 3.3, 9.26], "Zr85": [1.01, 6.73, 1.73], "Zr86": [5.31, 10.55, 5.5], "Zr87": [2.97, 1.64, 6.38], "Zr88": [1.74, 10.13, 4.79], "Zr89": [10.83, 6.56, 8.28], "Zr90": [9.38, 0.24, 4.6], "Zr91": [4.16, 8.17, 3.35], "Zr92": [8.58, 4.17, 5.24], "Zr93": [4.9, 2.08, 3.3], "Zr94": [6.91, 7.29, 5.61], "Zr95": [7.09, 1.93, 6.89], "Zr96": [6.99, 9.75, 2.47], "Zr97": [0.28, 0.51, 7.99], "Zr98": [10.95, 9.33, 10.79], "Zr99": [10.35, 7.87, 5.25], "Zr100": [8.01, 3.36, 1.32], "Zr101": [3.33, 10.3, 8.94], "Zr102": [2.94, 4.11, 0.49], "Zr103": [3.01, 7.53, 6.56], "Zr104": [3.26, 4.99, 3.58], "Zr105": [5.44, 4.09, 9.67], "Zr106": [3.37, 6.56, 9.74], "Zr107": [5.81, 6.78, 0.9], "Os108": [8.93, 6.11, 10.81]}}, "gap_in_hse06_ev": 5.24, "gap_in_r2scan_ev": 4.07, "levels": [{"charges": "+2/+1", "above_valence_edge_in_hse06_ev": 1.98, "below_conduction_edge_in_hse06_ev": 3.26, "above_valence_edge_in_r2scan_ev": 1.38}, {"charges": "+1/0", "above_valence_edge_in_hse06_ev": 2.71, "below_conduction_edge_in_hse06_ev": 2.53, "above_valence_edge_in_r2scan_ev": 2.15}, {"charges": "0/−1", "above_valence_edge_in_hse06_ev": 3.41, "below_conduction_edge_in_hse06_ev": 1.83, "above_valence_edge_in_r2scan_ev": 2.72}, {"charges": "−1/−2", "above_valence_edge_in_hse06_ev": 3.65, "below_conduction_edge_in_hse06_ev": 1.59, "above_valence_edge_in_r2scan_ev": 2.72}], "vertical_levels": [{"from_charge": "+2", "to_charge": "+1", "above_valence_edge_in_hse06_ev": 3.64, "below_conduction_edge_in_hse06_ev": 1.6}, {"from_charge": "+1", "to_charge": "+2", "above_valence_edge_in_hse06_ev": 0.85, "below_conduction_edge_in_hse06_ev": 4.39}, {"from_charge": "+1", "to_charge": "0", "above_valence_edge_in_hse06_ev": 3.55, "below_conduction_edge_in_hse06_ev": 1.69}, {"from_charge": "0", "to_charge": "+1", "above_valence_edge_in_hse06_ev": 1.87, "below_conduction_edge_in_hse06_ev": 3.37}, {"from_charge": "0", "to_charge": "−1", "above_valence_edge_in_hse06_ev": 4.56, "below_conduction_edge_in_hse06_ev": 0.68}, {"from_charge": "−1", "to_charge": "0", "above_valence_edge_in_hse06_ev": 2.22, "below_conduction_edge_in_hse06_ev": 3.02}, {"from_charge": "−1", "to_charge": "−2", "above_valence_edge_in_hse06_ev": 4.83, "below_conduction_edge_in_hse06_ev": 0.41}, {"from_charge": "−2", "to_charge": "−1", "above_valence_edge_in_hse06_ev": 2.56, "below_conduction_edge_in_hse06_ev": 2.68}], "u_by_charge_in_hse06_ev": {"+1": 0.73, "0": 0.7, "−1": 0.24}, "states_in_hse06": [{"charge": "+2", "unpaired_electrons": 0, "carriers": "on or beside the defect", "lowest_of_the_charges_tried_at_fermi_levels": "below 1.98 eV", "formation_energy_in_r2scan_ev": 6.36, "correction_included_in_hse06_ev": 0.34, "bonds_of_the_added_Os": "O at 1.68, O at 1.89, O at 1.89, O at 1.90, O at 1.92 Å", "other_minima": [{"uncorrected_energy_over_this_in_hse06_ev": 0.01, "unpaired_electrons": 2}], "unpaired_electrons_tried_in_either_method": [0, 2], "starts": {"HSE06": 2, "r²SCAN": 12}, "largest_force_ev_per_angstrom": 0.03, "relaxed_positions_of_atoms_that_moved_over_0.15_angstrom": {"O22": [7.84, 7.11, 10.67], "O28": [7.44, 5.36, 1.18], "O30": [7.19, 3.85, 10.36], "O36": [9.6, 4.39, 11.12], "O37": [2.34, 6.14, 0.12], "O43": [5.11, 7.65, 10.65], "O46": [1.48, 3.28, 10.99], "O52": [10.65, 7.36, 10.16], "O54": [9.38, 5.51, 9.0], "O68": [5.2, 10.43, 9.67], "Zr82": [5.92, 8.62, 9.11], "Zr89": [11.02, 6.62, 8.18], "Zr106": [3.53, 6.56, 9.78], "Zr107": [5.83, 6.67, 1.07], "Os108": [9.26, 6.23, 10.74]}}, {"charge": "+1", "unpaired_electrons": 3, "carriers": "on or beside the defect", "lowest_of_the_charges_tried_at_fermi_levels": "above 1.98 eV and below 2.71 eV", "formation_energy_in_r2scan_ev": 7.75, "correction_included_in_hse06_ev": 0.08, "bonds_of_the_added_Os": "O at 1.94, O at 1.96, O at 1.97, O at 1.98, O at 2.02, O at 2.03 Å", "atoms_with_most_spin": [{"atom": "Os108", "spin": 2.02}, {"atom": "O54", "spin": 0.19, "from_the_added_atom_angstrom": 1.9, "bonds": "Os at 1.94, Zr at 2.21, Zr at 2.26 Å"}, {"atom": "O36", "spin": 0.18, "from_the_added_atom_angstrom": 2.0, "bonds": "Os at 1.96, Zr at 2.22, Zr at 2.51, Zr at 2.54 Å"}, {"atom": "O22", "spin": 0.15, "from_the_added_atom_angstrom": 2.0, "bonds": "Os at 2.02, Zr at 2.18, Zr at 2.25 Å"}], "other_minima": [{"uncorrected_energy_over_this_in_hse06_ev": 0.1, "unpaired_electrons": 1}], "unpaired_electrons_tried_in_either_method": [1, 3], "starts": {"HSE06": 4, "r²SCAN": 11}, "largest_force_ev_per_angstrom": 0.021, "relaxed_positions_of_atoms_that_moved_over_0.15_angstrom": {"O22": [7.36, 7.31, 10.62], "O28": [7.68, 5.4, 0.91], "O30": [7.25, 3.77, 10.42], "O36": [9.79, 4.38, 11.01], "O43": [4.78, 7.7, 10.74], "O54": [8.95, 5.61, 9.0]}}, {"charge": "0", "unpaired_electrons": 2, "carriers": "on or beside the defect", "lowest_of_the_charges_tried_at_fermi_levels": "above 2.71 eV and below 3.41 eV", "formation_energy_in_r2scan_ev": 9.9, "bonds_of_the_added_Os": "O at 1.99, O at 2.02, O at 2.02, O at 2.04, O at 2.04, O at 2.11 Å", "atoms_with_most_spin": [{"atom": "Os108", "spin": 1.42}], "other_minima": [{"uncorrected_energy_over_this_in_hse06_ev": 0.33, "unpaired_electrons": 0}, {"uncorrected_energy_over_this_in_hse06_ev": 0.58, "unpaired_electrons": 4}], "unpaired_electrons_tried_in_either_method": [0, 2, 4], "starts": {"HSE06": 4, "r²SCAN": 24}, "largest_force_ev_per_angstrom": 0.028, "relaxed_positions_of_atoms_that_moved_over_0.15_angstrom": {"O22": [7.27, 7.29, 10.61], "O30": [7.22, 3.75, 10.43], "O54": [9.02, 5.54, 8.97]}}, {"charge": "−1", "unpaired_electrons": 1, "carriers": "on or beside the defect", "lowest_of_the_charges_tried_at_fermi_levels": "above 3.41 eV and below 3.65 eV", "formation_energy_in_r2scan_ev": 12.63, "correction_included_in_hse06_ev": 0.07, "bonds_of_the_added_Os": "O at 1.99, O at 2.04, O at 2.05, O at 2.06, O at 2.10, O at 2.19 Å", "atoms_with_most_spin": [{"atom": "Os108", "spin": 0.78}], "other_minima": [{"uncorrected_energy_over_this_in_hse06_ev": 0.61, "unpaired_electrons": 3}], "unpaired_electrons_tried_in_either_method": [1, 3, 5], "starts": {"HSE06": 2, "r²SCAN": 16}, "largest_force_ev_per_angstrom": 0.043, "relaxed_positions_of_atoms_that_moved_over_0.15_angstrom": {"O10": [2.03, 6.76, 8.17], "O22": [7.1, 7.08, 10.66], "O28": [7.37, 5.29, 1.23], "O30": [7.32, 4.21, 10.18], "O34": [9.91, 6.26, 0.96], "O36": [10.1, 4.11, 10.93], "O46": [1.69, 2.98, 10.99], "O52": [11.1, 7.51, 10.12], "O54": [9.22, 5.57, 9.07], "O61": [2.41, 6.93, 3.04], "O63": [4.84, 2.43, 10.57], "Zr85": [0.9, 6.73, 1.58], "Zr100": [7.99, 3.32, 1.51], "Os108": [8.64, 5.56, 10.97]}}, {"charge": "−2", "unpaired_electrons": 0, "carriers": "on or beside the defect", "lowest_of_the_charges_tried_at_fermi_levels": "above 3.65 eV", "formation_energy_in_r2scan_ev": 15.34, "correction_included_in_hse06_ev": 0.24, "bonds_of_the_added_Os": "O at 2.04, O at 2.05, O at 2.07, O at 2.09, O at 2.17, O at 2.19 Å", "unpaired_electrons_tried_in_either_method": [0, 2, 4], "starts": {"HSE06": 1, "r²SCAN": 17}, "largest_force_ev_per_angstrom": 0.018, "relaxed_positions_of_atoms_that_moved_over_0.15_angstrom": {"O2": [1.34, 9.93, 9.1], "O4": [8.52, 8.83, 5.59], "O9": [8.8, 1.7, 11.54], "O10": [2.02, 6.38, 7.89], "O15": [9.28, 9.41, 0.18], "O17": [10.0, 2.64, 2.18], "O20": [2.71, 5.62, 5.51], "O22": [7.04, 7.1, 10.69], "O25": [8.44, 10.66, 3.24], "O26": [8.69, 3.63, 7.21], "O28": [7.15, 5.29, 1.37], "O30": [7.37, 4.2, 10.19], "O33": [3.73, 8.35, 8.28], "O34": [10.1, 6.5, 0.83], "O36": [9.81, 3.98, 11.21], "O37": [2.29, 5.98, 0.25], "O39": [5.54, 1.78, 5.41], "O40": [8.57, 4.42, 3.18], "O43": [4.5, 7.62, 10.71], "O45": [0.39, 4.41, 8.24], "O47": [7.95, 1.68, 8.8], "O50": [8.33, 2.23, 5.13], "O52": [11.86, 7.49, 9.95], "O54": [9.36, 5.68, 9.31], "O55": [4.87, 5.1, 11.48], "O56": [10.78, 6.03, 6.32], "O60": [10.0, 8.16, 7.55], "O63": [4.8, 2.44, 10.47], "O64": [10.76, 9.65, 4.46], "O67": [6.51, 2.48, 2.19], "O68": [5.18, 10.15, 9.71], "O69": [3.92, 0.82, 1.53], "Zr75": [8.79, 6.36, 2.39], "Zr81": [4.91, 0.63, 11.23], "Zr82": [5.97, 8.2, 9.33], "Zr84": [9.13, 3.49, 9.17], "Zr90": [9.44, 0.41, 4.61], "Zr92": [8.72, 4.37, 5.2], "Zr98": [11.13, 9.29, 10.74], "Zr100": [8.16, 3.36, 1.42], "Zr106": [3.04, 6.62, 9.71], "Os108": [8.56, 5.6, 11.19]}}]}